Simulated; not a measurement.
{"formula": "EuRu2As2", "space_group": "I4/mmm", "property": "electric field gradients and quadrupole couplings", "method": {"name": "r²SCAN", "program": "dft", "known_error": "In our tests on 74 crystals, none a known magnet or with a U, 83 quadrupole couplings lay typically 10% from the measured ones, but small ones can be far off, and in four salts with nearly degenerate d orbitals Fe's Mössbauer splittings were mostly 1.6 to 3 times too large."}, "notes": ["The gradients are for atoms at rest. Vzz is the tensor's principal value of largest size. A coupling is the size of eQVzz/h, for the isotope's tabulated quadrupole moment Q (Stone, IAEA, INDC(NDS)-0833, 2021).", "Spin–orbit coupling is left out, which can move the gradients at and beside Eu. In our tests it moved some heavy elements' by next to nothing, and Bi's in Bi₂Se₃ by over half.", "We haven't compared a gradient at Eu with measurement, so the known error doesn't cover it.", "The gradients are those of the magnetic state, whose order, uneven filling of the orbitals or slight distortion can give a site a gradient or an asymmetry that the structure's symmetry forbids. Where it makes a site's atoms differ, the largest is given. An NQR line leaves out the hyperfine field of that order, which would split it.", "The remaining notes are on the crystal's structure and ground state.", "r²SCAN puts Eu's filled 4f levels too high, which narrows the gap of a compound of divalent Eu or closes it, and its volume can be 5% too small.", "r²SCAN can choose the wrong magnetic order in a metal."], "caution": "Some of these results are doubtful; see the notes after them.", "values": {"sites": {"Eu": {"Vzz_1e21_V_per_m2": -9.57, "asymmetry": 0.0, "isotope": "151Eu", "quadrupole_coupling_size_MHz": 209, "highest_NQR_line_MHz": 62.7}, "Ru": {"Vzz_1e21_V_per_m2": 2.53, "asymmetry": 0.0, "isotope": "101Ru", "quadrupole_coupling_size_MHz": 28.2, "highest_NQR_line_MHz": 8.45}, "As": {"Vzz_1e21_V_per_m2": 6.62, "asymmetry": 0.0, "Vzz_axis": "along c", "isotope": "75As", "quadrupole_coupling_size_MHz": 49.8, "highest_NQR_line_MHz": 24.9}}}, "structure": {"cell": {"a": 4.172, "c": 10.804}, "sites": [["Eu", "2a", 0, 0, 0], ["Ru", "4d", 0, 0.5, 0.25], ["As", "4e", 0, 0, 0.3627]], "relaxed_in": "r²SCAN", "starting_structure": "a calculated one from the Materials Project"}, "ground_state": {"method": "r²SCAN", "program": "dft", "energy_above_hull_meV_per_atom": 0, "magnetic_order": "ferromagnetic"}, "notes_on_the_results": {"notes": ["By Löwdin's projections, As's p orbital along the axis of Vzz holds 1.10 electrons, and the two across it 1.18 each on average. These counts move charge from anions to cations, so they compare only between sites with like neighbours, and to about 0.03 electron. In our tests an imbalance of under 0.2 electron followed the gradient poorly.", "At Eu and Ru, a coarser mesh of k-points may change the gradient by up to a quarter, or by 0.04 × 10²¹ V/m² where it is small."]}, "run_times": {"this_property": ["r²SCAN single point with electric field gradients (5 atoms, 4,608 k-points, spin-polarised): 46 s on 16 vCPUs (AMD EPYC).", "r²SCAN single point with electric field gradients (5 atoms, 1,944 k-points, spin-polarised): 72 s on 4 vCPUs (AMD EPYC).", "r²SCAN single point (5 atoms, 1,152 k-points, spin-polarised): 50 s on 4 vCPUs (AMD EPYC).", "Together these used 20 vCPU-minutes."]}}